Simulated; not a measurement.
{"material": "amorphous Ti₀.₇Hf₀.₃O₂ on GaN", "family": "amorphous insulators on GaN and silicon carbide", "design": {"channel": "GaN", "host": "Ti", "guest": "Hf", "share": 0.3, "nitrogen": 0}, "what": "one periodic stack of amorphous Ti₀.₇Hf₀.₃O₂ and GaN(0001), with two interfaces", "formula": "Ga120Hf11Ti25H18N120O81", "method": "Quenched from the melt with the learned potential PET-MAD, and partly relaxed in r²SCAN with the channel's inner planes held. The barriers use this stack's line-up, HSE06 edges for the channel, and dielectric-dependent PBE0 edges for the vibrating glass. The channel is two mirrored halves, whose backs are capped with hydrogen and face each other across a gap.", "check_against_measurements": {"summary": "Barriers for holes were compared with 18 photoemission values from three groups, mostly of simple oxides on GaN. A change of insulator within one group's values was 0.63 eV off, against 1.03 eV for predicting no change, but among the metal oxides alone it was hardly better than predicting no change. Barriers for electrons failed the same check (1.6 eV off, no better than no change), and oxynitrides, the interface's own dipole and the other properties are unchecked.", "properties": {"barrier for holes": {"bar": "missed, with an error in a change of 0.63 eV, where 0.5 was allowed and predicting no change gives 1.03", "least_change_taken_as_resolved": "0.65 eV"}}, "failed": {"barrier for electrons": "an error in a change of 1.63 eV, against a bar of 0.50 and 1.60 for predicting no change"}}, "known_limit": "Against 12 measured cases on GaN and SiC, ten of this method's conduction edges were within about 0.8 eV, as often high as low. MgO's was about 3 eV too low, and that of an oxide of Al and Ti 1.5 eV too high. So a change in the barrier for electrons between insulators was no better than predicting none.", "caveats": ["By our own rule, a cell is partly crystallised if its cations' strongest Bragg peak is over half a perfect crystal's. Glassy ones have 0.15 to 0.4 of it, and some lie between.", "The hybrid's gaps of these glasses can miss those of real films by about 2 eV either way. Silica's is 9.9 eV against a measured 8.9 (Afanas'ev and Stesmans, 2000), and MgO's barriers on GaN are 2.3 eV for holes and 0.1 for electrons, against a measured 1.2 and 2.8 (Supardan and colleagues, 2019)."], "against_photoemission": "This very pair wasn't compared. In the check's TiO₂ on GaN, the insulator's conduction edge over the channel's valence edge is 0.53 eV above one group's measured value, and the barrier for holes is 0.34 eV above one group's measured value. This design may miss by another amount.", "quench_ps": 13.8, "partly_crystallised": false, "strongest_bragg_peak_of_the_cations": 0.332, "barriers_ev": {"electrons": 1.155, "holes": 0.606}, "r2scan_gap_at_one_k_point_ev": 2.108, "largest_force_left_ev_angstrom": 0.113, "structure_from_learned_potential": {"lattice_angstrom": [[9.567, 5.524, 0.0], [-9.567, 5.524, 0.0], [0.0, 0.0, 45.435]], "sites_fractional": [["Ga", 0.9996, 0.5057, 0.6181], ["Ga", 0.1669, 0.8348, 0.6183], ["Ga", 0.0015, 0.0047, 0.6166], ["Ga", 0.1679, 0.335, 0.6173], ["Ga", 0.3282, 0.6649, 0.6166], ["Ga", 0.331, 0.1679, 0.6179], ["Ga", 0.4998, 0.5047, 0.6173], ["Ga", 0.6699, 0.8379, 0.6151], ["Ga", 0.4981, 0.0019, 0.6173], ["Ga", 0.6668, 0.334, 0.6153], ["Ga", 0.8284, 0.6672, 0.6215], ["Ga", 0.829, 0.167, 0.6187], ["N", 0.1653, 0.6698, 0.6025], ["N", 0.3318, 0.0016, 0.6034], ["N", 0.1673, 0.1695, 0.6025], ["N", 0.3325, 0.5008, 0.6025], ["N", 0.4977, 0.8336, 0.6043], ["N", 0.4984, 0.3358, 0.6042], ["N", 0.6671, 0.6683, 0.603], ["N", 0.8359, 0.0067, 0.6023], ["N", 0.6655, 0.1647, 0.6022], ["N", 0.8329, 0.5051, 0.604], ["N", 0.9975, 0.833, 0.6056], ["N", 0.9979, 0.3352, 0.6057], ["Ga", 0.1664, 0.6672, 0.5602], ["Ga", 0.3328, 1.0, 0.5606], ["Ga", 0.1668, 0.167, 0.5601], ["Ga", 0.3336, 0.5002, 0.5601], ["Ga", 0.4996, 0.8334, 0.5606], ["Ga", 0.4992, 0.3334, 0.5607], ["Ga", 0.6673, 0.6662, 0.5605], ["Ga", 0.8341, 0.0016, 0.56], ["Ga", 0.6669, 0.1659, 0.56], ["Ga", 0.8338, 0.5019, 0.5609], ["Ga", 0.9992, 0.8324, 0.5615], ["Ga", 0.9997, 0.3336, 0.5613], ["N", 0.0, 0.5, 0.5463], ["N", 0.1667, 0.8333, 0.5463], ["N", 0.0, 0.0, 0.5463], ["N", 0.1667, 0.3333, 0.5463], ["N", 0.3333, 0.6667, 0.5463], ["N", 0.3333, 0.1667, 0.5463], ["N", 0.5, 0.5, 0.5463], ["N", 0.6667, 0.8333, 0.5463], ["N", 0.5, 0.0, 0.5463], ["N", 0.6667, 0.3333, 0.5463], ["N", 0.8333, 0.6667, 0.5463], ["N", 0.8333, 0.1667, 0.5463], ["Ga", 0.0, 0.5, 0.5032], ["Ga", 0.1667, 0.8333, 0.5032], ["Ga", 0.0, 0.0, 0.5032], ["Ga", 0.1667, 0.3333, 0.5032], ["Ga", 0.3333, 0.6667, 0.5032], ["Ga", 0.3333, 0.1667, 0.5032], ["Ga", 0.5, 0.5, 0.5032], ["Ga", 0.6667, 0.8333, 0.5032], ["Ga", 0.5, 0.0, 0.5032], ["Ga", 0.6667, 0.3333, 0.5032], ["Ga", 0.8333, 0.6667, 0.5032], ["Ga", 0.8333, 0.1667, 0.5032], ["N", 0.1667, 0.6667, 0.4891], ["N", 0.3333, 1.0, 0.4891], ["N", 0.1667, 0.1667, 0.4891], ["N", 0.3333, 0.5, 0.4891], ["N", 0.5, 0.8333, 0.4891], ["N", 0.5, 0.3333, 0.4891], ["N", 0.6667, 0.6667, 0.4891], ["N", 0.8333, 1.0, 0.4891], ["N", 0.6667, 0.1667, 0.4891], ["N", 0.8333, 0.5, 0.4891], ["N", 0.0, 0.8333, 0.4891], ["N", 1.0, 0.3333, 0.4891], ["Ga", 0.1667, 0.6667, 0.446], ["Ga", 0.3333, 1.0, 0.446], ["Ga", 0.1667, 0.1667, 0.446], ["Ga", 0.3333, 0.5, 0.446], ["Ga", 0.5, 0.8333, 0.446], ["Ga", 0.5, 0.3333, 0.446], ["Ga", 0.6667, 0.6667, 0.446], ["Ga", 0.8333, 1.0, 0.446], ["Ga", 0.6667, 0.1667, 0.446], ["Ga", 0.8333, 0.5, 0.446], ["Ga", 0.0, 0.8333, 0.446], ["Ga", 1.0, 0.3333, 0.446], ["N", 0.0, 0.5, 0.432], ["N", 0.1667, 0.8333, 0.432], ["N", 0.0, 0.0, 0.432], ["N", 0.1667, 0.3333, 0.432], ["N", 0.3333, 0.6667, 0.432], ["N", 0.3333, 0.1667, 0.432], ["N", 0.5, 0.5, 0.432], ["N", 0.6667, 0.8333, 0.432], ["N", 0.5, 0.0, 0.432], ["N", 0.6667, 0.3333, 0.432], ["N", 0.8333, 0.6667, 0.432], ["N", 0.8333, 0.1667, 0.432], ["Ga", 0.0, 0.5, 0.3889], ["Ga", 0.1667, 0.8333, 0.3889], ["Ga", 0.0, 0.0, 0.3889], ["Ga", 0.1667, 0.3333, 0.3889], ["Ga", 0.3333, 0.6667, 0.3889], ["Ga", 0.3333, 0.1667, 0.3889], ["Ga", 0.5, 0.5, 0.3889], ["Ga", 0.6667, 0.8333, 0.3889], ["Ga", 0.5, 0.0, 0.3889], ["Ga", 0.6667, 0.3333, 0.3889], ["Ga", 0.8333, 0.6667, 0.3889], ["Ga", 0.8333, 0.1667, 0.3889], ["N", 0.1667, 0.6667, 0.3748], ["N", 0.3333, 1.0, 0.3748], ["N", 0.1667, 0.1667, 0.3748], ["N", 0.3333, 0.5, 0.3748], ["N", 0.5, 0.8333, 0.3748], ["N", 0.5, 0.3333, 0.3748], ["N", 0.6667, 0.6667, 0.3748], ["N", 0.8333, 1.0, 0.3748], ["N", 0.6667, 0.1667, 0.3748], ["N", 0.8333, 0.5, 0.3748], ["N", 0.0, 0.8333, 0.3748], ["N", 1.0, 0.3333, 0.3748], ["H", 0.3333, 1.0, 0.3523], ["H", 0.1667, 0.1667, 0.3523], ["H", 0.3333, 0.5, 0.3523], ["H", 0.5, 0.8333, 0.3523], ["H", 0.6667, 0.6667, 0.3523], ["H", 0.6667, 0.1667, 0.3523], ["H", 0.8333, 0.5, 0.3523], ["H", 0.0, 0.8333, 0.3523], ["H", 1.0, 0.3333, 0.3523], ["Ga", 0.9937, 0.503, 0.9973], ["Ga", 0.165, 0.8342, 0.9965], ["Ga", 0.9961, 0.9987, 0.9996], ["Ga", 0.164, 0.3337, 0.007], ["Ga", 0.3431, 0.6699, 0.9982], ["Ga", 0.3319, 0.1655, 0.0026], ["Ga", 0.4947, 0.4938, 0.0016], ["Ga", 0.6654, 0.8346, 0.001], ["Ga", 0.498, 0.9989, 0.0006], ["Ga", 0.6617, 0.3321, 0.9997], ["Ga", 0.8308, 0.6691, 0.9995], ["Ga", 0.829, 0.1648, 0.0015], ["N", 0.1686, 0.666, 0.0102], ["N", 0.329, 0.9957, 0.014], ["N", 0.1624, 0.1657, 0.0146], ["N", 0.3302, 0.4995, 0.0152], ["N", 0.5006, 0.8338, 0.0154], ["N", 0.4975, 0.3306, 0.016], ["N", 0.6621, 0.6646, 0.0136], ["N", 0.8343, 0.0019, 0.0151], ["N", 0.6642, 0.168, 0.0147], ["N", 0.8295, 0.5013, 0.0135], ["N", 0.9998, 0.8338, 0.0138], ["N", 0.9972, 0.3374, 0.013], ["Ga", 0.1672, 0.667, 0.0554], ["Ga", 0.3326, 0.9981, 0.0569], ["Ga", 0.166, 0.165, 0.0581], ["Ga", 0.3345, 0.5018, 0.0582], ["Ga", 0.5002, 0.8334, 0.0575], ["Ga", 0.5007, 0.3332, 0.058], ["Ga", 0.6668, 0.6669, 0.057], ["Ga", 0.8338, 1.0, 0.0575], ["Ga", 0.6655, 0.1667, 0.0573], ["Ga", 0.8326, 0.5002, 0.0567], ["Ga", 0.0005, 0.8332, 0.0566], ["Ga", 0.9979, 0.3342, 0.0575], ["N", 0.0, 0.5, 0.0712], ["N", 0.1667, 0.8333, 0.0712], ["N", 0.0, 0.0, 0.0712], ["N", 0.1667, 0.3333, 0.0712], ["N", 0.3333, 0.6667, 0.0712], ["N", 0.3333, 0.1667, 0.0712], ["N", 0.5, 0.5, 0.0712], ["N", 0.6667, 0.8333, 0.0712], ["N", 0.5, 0.0, 0.0712], ["N", 0.6667, 0.3333, 0.0712], ["N", 0.8333, 0.6667, 0.0712], ["N", 0.8333, 0.1667, 0.0712], ["Ga", 0.0, 0.5, 0.1143], ["Ga", 0.1667, 0.8333, 0.1143], ["Ga", 0.0, 0.0, 0.1143], ["Ga", 0.1667, 0.3333, 0.1143], ["Ga", 0.3333, 0.6667, 0.1143], ["Ga", 0.3333, 0.1667, 0.1143], ["Ga", 0.5, 0.5, 0.1143], ["Ga", 0.6667, 0.8333, 0.1143], ["Ga", 0.5, 0.0, 0.1143], ["Ga", 0.6667, 0.3333, 0.1143], ["Ga", 0.8333, 0.6667, 0.1143], ["Ga", 0.8333, 0.1667, 0.1143], ["N", 0.1667, 0.6667, 0.1284], ["N", 0.3333, 1.0, 0.1284], ["N", 0.1667, 0.1667, 0.1284], ["N", 0.3333, 0.5, 0.1284], ["N", 0.5, 0.8333, 0.1284], ["N", 0.5, 0.3333, 0.1284], ["N", 0.6667, 0.6667, 0.1284], ["N", 0.8333, 1.0, 0.1284], ["N", 0.6667, 0.1667, 0.1284], ["N", 0.8333, 0.5, 0.1284], ["N", 0.0, 0.8333, 0.1284], ["N", 1.0, 0.3333, 0.1284], ["Ga", 0.1667, 0.6667, 0.1715], ["Ga", 0.3333, 1.0, 0.1715], ["Ga", 0.1667, 0.1667, 0.1715], ["Ga", 0.3333, 0.5, 0.1715], ["Ga", 0.5, 0.8333, 0.1715], ["Ga", 0.5, 0.3333, 0.1715], ["Ga", 0.6667, 0.6667, 0.1715], ["Ga", 0.8333, 1.0, 0.1715], ["Ga", 0.6667, 0.1667, 0.1715], ["Ga", 0.8333, 0.5, 0.1715], ["Ga", 0.0, 0.8333, 0.1715], ["Ga", 1.0, 0.3333, 0.1715], ["N", 0.0, 0.5, 0.1856], ["N", 0.1667, 0.8333, 0.1856], ["N", 0.0, 0.0, 0.1856], ["N", 0.1667, 0.3333, 0.1856], ["N", 0.3333, 0.6667, 0.1856], ["N", 0.3333, 0.1667, 0.1856], ["N", 0.5, 0.5, 0.1856], ["N", 0.6667, 0.8333, 0.1856], ["N", 0.5, 0.0, 0.1856], ["N", 0.6667, 0.3333, 0.1856], ["N", 0.8333, 0.6667, 0.1856], ["N", 0.8333, 0.1667, 0.1856], ["Ga", 0.0, 0.5, 0.2287], ["Ga", 0.1667, 0.8333, 0.2287], ["Ga", 0.0, 0.0, 0.2287], ["Ga", 0.1667, 0.3333, 0.2287], ["Ga", 0.3333, 0.6667, 0.2287], ["Ga", 0.3333, 0.1667, 0.2287], ["Ga", 0.5, 0.5, 0.2287], ["Ga", 0.6667, 0.8333, 0.2287], ["Ga", 0.5, 0.0, 0.2287], ["Ga", 0.6667, 0.3333, 0.2287], ["Ga", 0.8333, 0.6667, 0.2287], ["Ga", 0.8333, 0.1667, 0.2287], ["N", 0.1667, 0.6667, 0.2427], ["N", 0.3333, 1.0, 0.2427], ["N", 0.1667, 0.1667, 0.2427], ["N", 0.3333, 0.5, 0.2427], ["N", 0.5, 0.8333, 0.2427], ["N", 0.5, 0.3333, 0.2427], ["N", 0.6667, 0.6667, 0.2427], ["N", 0.8333, 1.0, 0.2427], ["N", 0.6667, 0.1667, 0.2427], ["N", 0.8333, 0.5, 0.2427], ["N", 0.0, 0.8333, 0.2427], ["N", 1.0, 0.3333, 0.2427], ["H", 0.3333, 1.0, 0.2652], ["H", 0.1667, 0.1667, 0.2652], ["H", 0.3333, 0.5, 0.2652], ["H", 0.5, 0.8333, 0.2652], ["H", 0.6667, 0.6667, 0.2652], ["H", 0.6667, 0.1667, 0.2652], ["H", 0.8333, 0.5, 0.2652], ["H", 0.0, 0.8333, 0.2652], ["H", 1.0, 0.3333, 0.2652], ["O", 0.6331, 0.304, 0.8692], ["Ti", 0.0472, 0.972, 0.7334], ["Ti", 0.2481, 0.0267, 0.8376], ["O", 0.2943, 0.2151, 0.8504], ["Ti", 0.1513, 0.6649, 0.6807], ["O", 0.4968, 0.0215, 0.6582], ["O", 0.7722, 0.8837, 0.7048], ["O", 0.1504, 0.8999, 0.7546], ["O", 0.9479, 0.6931, 0.8012], ["O", 0.4863, 0.6888, 0.6959], ["O", 0.285, 0.626, 0.6562], ["Ti", 0.8274, 0.5858, 0.7176], ["O", 0.7169, 0.8739, 0.9614], ["O", 0.2098, 0.1852, 0.9096], ["Ti", 0.8572, 0.0191, 0.678], ["Hf", 0.3058, 0.3462, 0.8821], ["Ti", 0.457, 0.3556, 0.8223], ["O", 0.4866, 0.1589, 0.7011], ["O", 0.3741, 0.4061, 0.7957], ["Ti", 0.8093, 0.1137, 0.8209], ["O", 0.7924, 0.5996, 0.8512], ["O", 0.8416, 0.7008, 0.959], ["O", 0.1646, 0.14, 0.7593], ["O", 0.496, 0.4221, 0.9096], ["O", 0.4551, 0.5985, 0.7501], ["Hf", 0.0189, 0.2122, 0.7552], ["O", 0.1885, 0.4084, 0.7571], ["O", 0.7195, 0.2672, 0.7725], ["O", 0.9181, 0.4048, 0.8947], ["O", 0.6652, 0.0241, 0.7975], ["O", 0.3199, 0.5169, 0.9111], ["Ti", 0.127, 0.7579, 0.7805], ["O", 0.0237, 0.6195, 0.7146], ["Ti", 0.3353, 0.0001, 0.685], ["O", 0.3833, 0.1607, 0.8084], ["O", 0.9111, 0.789, 0.7341], ["O", 0.0239, 0.1262, 0.708], ["O", 0.8649, 0.3977, 0.8324], ["O", 0.799, 0.1398, 0.6613], ["O", 0.7537, 0.7672, 0.7873], ["Ti", 0.829, 0.834, 0.9353], ["O", 0.0048, 0.0009, 0.9587], ["Ti", 0.6459, 0.1736, 0.6789], ["Hf", 0.6581, 0.0003, 0.9367], ["Hf", 0.6237, 0.2958, 0.7369], ["O", 0.0157, 0.5414, 0.7749], ["O", 0.3562, 0.9989, 0.8624], ["O", 0.8181, 0.1693, 0.9612], ["Ti", 0.087, 0.5086, 0.7411], ["O", 0.6498, 0.689, 0.9178], ["O", 0.7019, 0.7574, 0.8633], ["O", 0.5614, 0.9204, 0.8958], ["Ti", 0.8744, 0.3225, 0.9337], ["O", 0.1573, 0.3925, 0.8699], ["O", 0.24, 0.8989, 0.8048], ["Ti", 0.4679, 0.5741, 0.9356], ["O", 0.4457, 0.2888, 0.751], ["O", 0.4992, 0.5413, 0.6576], ["O", 0.8361, 0.9758, 0.8365], ["O", 0.7124, 0.8618, 0.6544], ["Ti", 0.1287, 0.4784, 0.9005], ["O", 0.7056, 0.1795, 0.9153], ["Hf", 0.984, 0.6658, 0.9279], ["Ti", 0.6572, 0.5839, 0.8815], ["O", 0.0491, 0.3515, 0.9315], ["O", 0.7359, 0.4121, 0.7028], ["O", 0.5071, 0.9736, 0.9617], ["O", 0.2282, 0.5713, 0.7087], ["O", 0.6924, 0.149, 0.7207], ["O", 0.7931, 0.6653, 0.6619], ["O", 0.4597, 0.4427, 0.9627], ["Ti", 0.3421, 0.5199, 0.6806], ["O", 0.604, 0.8806, 0.7473], ["O", 0.009, 0.0417, 0.6567], ["O", 0.3035, 0.1463, 0.6581], ["O", 0.6294, 0.4243, 0.8087], ["O", 0.7104, 0.0945, 0.8573], ["O", 0.8956, 0.992, 0.7544], ["Ti", 0.7492, 0.8076, 0.7495], ["O", 0.1925, 0.8345, 0.6592], ["O", 0.7597, 0.5045, 0.753], ["O", 0.0551, 0.9226, 0.8395], ["O", 0.1955, 0.0325, 0.7051], ["Hf", 0.8581, 0.7878, 0.8273], ["O", 0.4367, 0.136, 0.915], ["Ti", 0.4797, 0.2856, 0.9383], ["O", 0.1434, 0.834, 0.9559], ["Hf", 0.4076, 0.7468, 0.7317], ["O", 0.0152, 0.5462, 0.6578], ["O", 0.8019, 0.5597, 0.9031], ["O", 0.9498, 0.2139, 0.7948], ["Hf", 0.5455, 0.1019, 0.8822], ["O", 0.9397, 0.495, 0.9571], ["Ti", 0.6381, 0.0617, 0.7589], ["Ti", 0.1959, 0.1984, 0.6835], ["O", 0.2543, 0.7125, 0.7603], ["O", 0.3181, 0.1567, 0.9624], ["O", 0.8135, 0.9724, 0.9081], ["Hf", 0.1633, 0.0211, 0.9334], ["O", 0.6797, 0.3055, 0.6539], ["O", 0.9583, 0.3339, 0.7338], ["O", 0.4223, 0.6646, 0.9626], ["O", 0.2005, 0.3386, 0.6576], ["Hf", 0.8194, 0.4644, 0.7947], ["Ti", 0.8101, 0.4392, 0.8667], ["Ti", 0.719, 0.9341, 0.8737], ["O", 0.4714, 0.0494, 0.7563], ["Hf", 0.319, 0.0884, 0.7689], ["O", 0.1288, 0.6456, 0.9066], ["Ti", 0.6637, 0.7017, 0.6805], ["Ti", 0.3619, 0.4185, 0.7554], ["O", 0.309, 0.3593, 0.7065], ["O", 0.679, 0.6331, 0.7168], ["O", 0.3334, 0.8544, 0.705], ["O", 0.6311, 0.3207, 0.9595], ["O", 0.9881, 0.8499, 0.9135], ["O", 0.4951, 0.4776, 0.8569]]}, "structure_after_r2scan": {"lattice_angstrom": [[9.567, 5.524, 0.0], [-9.567, 5.524, 0.0], [0.0, 0.0, 45.435]], "sites_fractional": [["Ga", 0.0, 0.5052, 0.6178], ["Ga", 0.169, 0.8346, 0.6184], ["Ga", 0.0013, 0.0045, 0.6168], ["Ga", 0.1685, 0.3342, 0.6173], ["Ga", 0.3287, 0.6638, 0.6166], ["Ga", 0.3314, 0.1668, 0.6181], ["Ga", 0.5005, 0.5043, 0.6164], ["Ga", 0.67, 0.8379, 0.6154], ["Ga", 0.4999, 0.0034, 0.6179], ["Ga", 0.6674, 0.3346, 0.6151], ["Ga", 0.8302, 0.6682, 0.6189], ["Ga", 0.8293, 0.1666, 0.6193], ["N", 0.1661, 0.6694, 0.6024], ["N", 0.3334, 0.0016, 0.6035], ["N", 0.1677, 0.1686, 0.6026], ["N", 0.3324, 0.5001, 0.6023], ["N", 0.498, 0.8342, 0.6045], ["N", 0.4984, 0.3348, 0.604], ["N", 0.6668, 0.6695, 0.6023], ["N", 0.8361, 0.0067, 0.6025], ["N", 0.6668, 0.1654, 0.6025], ["N", 0.8339, 0.5044, 0.6033], ["N", 0.0009, 0.8351, 0.6051], ["N", 0.9983, 0.3344, 0.6056], ["Ga", 0.1665, 0.6673, 0.5602], ["Ga", 0.3332, 0.0001, 0.5607], ["Ga", 0.1671, 0.167, 0.5603], ["Ga", 0.3332, 0.4999, 0.56], ["Ga", 0.4994, 0.8336, 0.5609], ["Ga", 0.4991, 0.3332, 0.5606], ["Ga", 0.6671, 0.6668, 0.5601], ["Ga", 0.8342, 0.0017, 0.5602], ["Ga", 0.667, 0.1657, 0.5602], ["Ga", 0.834, 0.5015, 0.5605], ["Ga", 0.0002, 0.8332, 0.5613], ["Ga", 0.9994, 0.3331, 0.5614], ["N", 0.0, 0.5, 0.5463], ["N", 0.1667, 0.8333, 0.5463], ["N", 0.0, 0.0, 0.5463], ["N", 0.1667, 0.3333, 0.5463], ["N", 0.3333, 0.6667, 0.5463], ["N", 0.3333, 0.1667, 0.5463], ["N", 0.5, 0.5, 0.5463], ["N", 0.6667, 0.8333, 0.5463], ["N", 0.5, 0.0, 0.5463], ["N", 0.6667, 0.3333, 0.5463], ["N", 0.8333, 0.6667, 0.5463], ["N", 0.8333, 0.1667, 0.5463], ["Ga", 0.0, 0.5, 0.5032], ["Ga", 0.1667, 0.8333, 0.5032], ["Ga", 0.0, 0.0, 0.5032], ["Ga", 0.1667, 0.3333, 0.5032], ["Ga", 0.3333, 0.6667, 0.5032], ["Ga", 0.3333, 0.1667, 0.5032], ["Ga", 0.5, 0.5, 0.5032], ["Ga", 0.6667, 0.8333, 0.5032], ["Ga", 0.5, 0.0, 0.5032], ["Ga", 0.6667, 0.3333, 0.5032], ["Ga", 0.8333, 0.6667, 0.5032], ["Ga", 0.8333, 0.1667, 0.5032], ["N", 0.1667, 0.6667, 0.4891], ["N", 0.3333, 1.0, 0.4891], ["N", 0.1667, 0.1667, 0.4891], ["N", 0.3333, 0.5, 0.4891], ["N", 0.5, 0.8333, 0.4891], ["N", 0.5, 0.3333, 0.4891], ["N", 0.6667, 0.6667, 0.4891], ["N", 0.8333, 1.0, 0.4891], ["N", 0.6667, 0.1667, 0.4891], ["N", 0.8333, 0.5, 0.4891], ["N", 0.0, 0.8333, 0.4891], ["N", 1.0, 0.3333, 0.4891], ["Ga", 0.1667, 0.6667, 0.446], ["Ga", 0.3333, 1.0, 0.446], ["Ga", 0.1667, 0.1667, 0.446], ["Ga", 0.3333, 0.5, 0.446], ["Ga", 0.5, 0.8333, 0.446], ["Ga", 0.5, 0.3333, 0.446], ["Ga", 0.6667, 0.6667, 0.446], ["Ga", 0.8333, 1.0, 0.446], ["Ga", 0.6667, 0.1667, 0.446], ["Ga", 0.8333, 0.5, 0.446], ["Ga", 0.0, 0.8333, 0.446], ["Ga", 1.0, 0.3333, 0.446], ["N", 0.0, 0.5, 0.432], ["N", 0.1667, 0.8333, 0.432], ["N", 0.0, 0.0, 0.432], ["N", 0.1667, 0.3333, 0.432], ["N", 0.3333, 0.6667, 0.432], ["N", 0.3333, 0.1667, 0.432], ["N", 0.5, 0.5, 0.432], ["N", 0.6667, 0.8333, 0.432], ["N", 0.5, 0.0, 0.432], ["N", 0.6667, 0.3333, 0.432], ["N", 0.8333, 0.6667, 0.432], ["N", 0.8333, 0.1667, 0.432], ["Ga", 0.0, 0.5, 0.3889], ["Ga", 0.1667, 0.8333, 0.3889], ["Ga", 0.0, 0.0, 0.3889], ["Ga", 0.1667, 0.3333, 0.3889], ["Ga", 0.3333, 0.6667, 0.3889], ["Ga", 0.3333, 0.1667, 0.3889], ["Ga", 0.5, 0.5, 0.3889], ["Ga", 0.6667, 0.8333, 0.3889], ["Ga", 0.5, 0.0, 0.3889], ["Ga", 0.6667, 0.3333, 0.3889], ["Ga", 0.8333, 0.6667, 0.3889], ["Ga", 0.8333, 0.1667, 0.3889], ["N", 0.1667, 0.6667, 0.3748], ["N", 0.3333, 1.0, 0.3748], ["N", 0.1667, 0.1667, 0.3748], ["N", 0.3333, 0.5, 0.3748], ["N", 0.5, 0.8333, 0.3748], ["N", 0.5, 0.3333, 0.3748], ["N", 0.6667, 0.6667, 0.3748], ["N", 0.8333, 1.0, 0.3748], ["N", 0.6667, 0.1667, 0.3748], ["N", 0.8333, 0.5, 0.3748], ["N", 0.0, 0.8333, 0.3748], ["N", 1.0, 0.3333, 0.3748], ["H", 0.3333, 1.0, 0.3523], ["H", 0.1667, 0.1667, 0.3523], ["H", 0.3333, 0.5, 0.3523], ["H", 0.5, 0.8333, 0.3523], ["H", 0.6667, 0.6667, 0.3523], ["H", 0.6667, 0.1667, 0.3523], ["H", 0.8333, 0.5, 0.3523], ["H", 0.0, 0.8333, 0.3523], ["H", 1.0, 0.3333, 0.3523], ["Ga", 0.9956, 0.5005, 0.9978], ["Ga", 0.1671, 0.8323, 0.9969], ["Ga", 0.9974, 0.9967, 0.9997], ["Ga", 0.1658, 0.3323, 0.0063], ["Ga", 0.3456, 0.6681, 0.9981], ["Ga", 0.3346, 0.1636, 0.0023], ["Ga", 0.4961, 0.4914, 0.0015], ["Ga", 0.6669, 0.832, 0.0008], ["Ga", 0.5008, 0.9975, 0.0001], ["Ga", 0.664, 0.3306, 0.9994], ["Ga", 0.8332, 0.6671, 0.9995], ["Ga", 0.8308, 0.1628, 0.0015], ["N", 0.1705, 0.6642, 0.0106], ["N", 0.3317, 0.994, 0.014], ["N", 0.1648, 0.1645, 0.0143], ["N", 0.332, 0.4976, 0.0151], ["N", 0.5027, 0.8322, 0.0153], ["N", 0.4996, 0.3285, 0.0159], ["N", 0.664, 0.6625, 0.0136], ["N", 0.8355, 0.9996, 0.0152], ["N", 0.6664, 0.1669, 0.0147], ["N", 0.8313, 0.4995, 0.0136], ["N", 0.0018, 0.8324, 0.014], ["N", 0.9991, 0.3354, 0.0133], ["Ga", 0.1677, 0.6669, 0.0554], ["Ga", 0.333, 0.9979, 0.0568], ["Ga", 0.1661, 0.1648, 0.0578], ["Ga", 0.3345, 0.5016, 0.058], ["Ga", 0.5005, 0.8335, 0.0573], ["Ga", 0.5007, 0.3328, 0.0578], ["Ga", 0.667, 0.6666, 0.0568], ["Ga", 0.8337, 0.9997, 0.0575], ["Ga", 0.6656, 0.1667, 0.0571], ["Ga", 0.8325, 0.4999, 0.0566], ["Ga", 0.0007, 0.833, 0.0566], ["Ga", 0.9984, 0.3342, 0.0574], ["N", 0.0, 0.5, 0.0712], ["N", 0.1667, 0.8333, 0.0712], ["N", 0.0, 0.0, 0.0712], ["N", 0.1667, 0.3333, 0.0712], ["N", 0.3333, 0.6667, 0.0712], ["N", 0.3333, 0.1667, 0.0712], ["N", 0.5, 0.5, 0.0712], ["N", 0.6667, 0.8333, 0.0712], ["N", 0.5, 0.0, 0.0712], ["N", 0.6667, 0.3333, 0.0712], ["N", 0.8333, 0.6667, 0.0712], ["N", 0.8333, 0.1667, 0.0712], ["Ga", 0.0, 0.5, 0.1143], ["Ga", 0.1667, 0.8333, 0.1143], ["Ga", 0.0, 0.0, 0.1143], ["Ga", 0.1667, 0.3333, 0.1143], ["Ga", 0.3333, 0.6667, 0.1143], ["Ga", 0.3333, 0.1667, 0.1143], ["Ga", 0.5, 0.5, 0.1143], ["Ga", 0.6667, 0.8333, 0.1143], ["Ga", 0.5, 0.0, 0.1143], ["Ga", 0.6667, 0.3333, 0.1143], ["Ga", 0.8333, 0.6667, 0.1143], ["Ga", 0.8333, 0.1667, 0.1143], ["N", 0.1667, 0.6667, 0.1284], ["N", 0.3333, 1.0, 0.1284], ["N", 0.1667, 0.1667, 0.1284], ["N", 0.3333, 0.5, 0.1284], ["N", 0.5, 0.8333, 0.1284], ["N", 0.5, 0.3333, 0.1284], ["N", 0.6667, 0.6667, 0.1284], ["N", 0.8333, 1.0, 0.1284], ["N", 0.6667, 0.1667, 0.1284], ["N", 0.8333, 0.5, 0.1284], ["N", 0.0, 0.8333, 0.1284], ["N", 1.0, 0.3333, 0.1284], ["Ga", 0.1667, 0.6667, 0.1715], ["Ga", 0.3333, 1.0, 0.1715], ["Ga", 0.1667, 0.1667, 0.1715], ["Ga", 0.3333, 0.5, 0.1715], ["Ga", 0.5, 0.8333, 0.1715], ["Ga", 0.5, 0.3333, 0.1715], ["Ga", 0.6667, 0.6667, 0.1715], ["Ga", 0.8333, 1.0, 0.1715], ["Ga", 0.6667, 0.1667, 0.1715], ["Ga", 0.8333, 0.5, 0.1715], ["Ga", 0.0, 0.8333, 0.1715], ["Ga", 1.0, 0.3333, 0.1715], ["N", 0.0, 0.5, 0.1856], ["N", 0.1667, 0.8333, 0.1856], ["N", 0.0, 0.0, 0.1856], ["N", 0.1667, 0.3333, 0.1856], ["N", 0.3333, 0.6667, 0.1856], ["N", 0.3333, 0.1667, 0.1856], ["N", 0.5, 0.5, 0.1856], ["N", 0.6667, 0.8333, 0.1856], ["N", 0.5, 0.0, 0.1856], ["N", 0.6667, 0.3333, 0.1856], ["N", 0.8333, 0.6667, 0.1856], ["N", 0.8333, 0.1667, 0.1856], ["Ga", 0.0, 0.5, 0.2287], ["Ga", 0.1667, 0.8333, 0.2287], ["Ga", 0.0, 0.0, 0.2287], ["Ga", 0.1667, 0.3333, 0.2287], ["Ga", 0.3333, 0.6667, 0.2287], ["Ga", 0.3333, 0.1667, 0.2287], ["Ga", 0.5, 0.5, 0.2287], ["Ga", 0.6667, 0.8333, 0.2287], ["Ga", 0.5, 0.0, 0.2287], ["Ga", 0.6667, 0.3333, 0.2287], ["Ga", 0.8333, 0.6667, 0.2287], ["Ga", 0.8333, 0.1667, 0.2287], ["N", 0.1667, 0.6667, 0.2427], ["N", 0.3333, 1.0, 0.2427], ["N", 0.1667, 0.1667, 0.2427], ["N", 0.3333, 0.5, 0.2427], ["N", 0.5, 0.8333, 0.2427], ["N", 0.5, 0.3333, 0.2427], ["N", 0.6667, 0.6667, 0.2427], ["N", 0.8333, 1.0, 0.2427], ["N", 0.6667, 0.1667, 0.2427], ["N", 0.8333, 0.5, 0.2427], ["N", 0.0, 0.8333, 0.2427], ["N", 1.0, 0.3333, 0.2427], ["H", 0.3333, 1.0, 0.2652], ["H", 0.1667, 0.1667, 0.2652], ["H", 0.3333, 0.5, 0.2652], ["H", 0.5, 0.8333, 0.2652], ["H", 0.6667, 0.6667, 0.2652], ["H", 0.6667, 0.1667, 0.2652], ["H", 0.8333, 0.5, 0.2652], ["H", 0.0, 0.8333, 0.2652], ["H", 1.0, 0.3333, 0.2652], ["O", 0.6471, 0.3007, 0.8689], ["Ti", 0.047, 0.9597, 0.7324], ["Ti", 0.2598, 0.023, 0.8376], ["O", 0.3042, 0.2095, 0.8515], ["Ti", 0.1571, 0.6591, 0.6799], ["O", 0.5024, 0.0298, 0.6585], ["O", 0.7795, 0.8666, 0.7046], ["O", 0.152, 0.8822, 0.752], ["O", 0.9553, 0.6881, 0.8014], ["O", 0.4914, 0.6792, 0.6958], ["O", 0.2881, 0.622, 0.656], ["Ti", 0.8275, 0.5676, 0.7192], ["O", 0.7195, 0.866, 0.9615], ["O", 0.2241, 0.1832, 0.9108], ["Ti", 0.8511, 0.011, 0.6786], ["Hf", 0.3146, 0.3417, 0.8825], ["Ti", 0.4624, 0.3489, 0.8225], ["O", 0.4926, 0.1546, 0.7025], ["O", 0.3836, 0.4078, 0.7967], ["Ti", 0.826, 0.1057, 0.8209], ["O", 0.7981, 0.5936, 0.8517], ["O", 0.8474, 0.6942, 0.9592], ["O", 0.1591, 0.1166, 0.7592], ["O", 0.5054, 0.4179, 0.9098], ["O", 0.4715, 0.5942, 0.7498], ["Hf", 0.028, 0.2073, 0.7554], ["O", 0.1997, 0.4005, 0.7562], ["O", 0.7294, 0.2597, 0.7742], ["O", 0.9295, 0.4019, 0.8958], ["O", 0.6868, 0.0116, 0.797], ["O", 0.3297, 0.5136, 0.9113], ["Ti", 0.1296, 0.7478, 0.7795], ["O", 0.0279, 0.6101, 0.7143], ["Ti", 0.345, 0.9944, 0.6848], ["O", 0.3823, 0.1559, 0.8077], ["O", 0.9021, 0.7742, 0.7368], ["O", 0.0257, 0.1171, 0.7091], ["O", 0.8842, 0.4068, 0.8332], ["O", 0.8, 0.142, 0.6617], ["O", 0.7615, 0.7666, 0.7904], ["Ti", 0.8335, 0.8274, 0.9354], ["O", 0.0071, 0.9968, 0.9589], ["Ti", 0.6591, 0.1909, 0.6802], ["Hf", 0.6668, 0.996, 0.9368], ["Hf", 0.6218, 0.28, 0.7397], ["O", 0.0162, 0.5348, 0.7736], ["O", 0.3755, 0.9957, 0.8604], ["O", 0.8271, 0.1639, 0.9615], ["Ti", 0.0922, 0.5031, 0.7401], ["O", 0.656, 0.6832, 0.9182], ["O", 0.7079, 0.7518, 0.8636], ["O", 0.5731, 0.9175, 0.896], ["Ti", 0.8846, 0.3176, 0.9339], ["O", 0.1639, 0.3853, 0.8708], ["O", 0.2452, 0.8989, 0.8025], ["Ti", 0.4746, 0.5711, 0.9363], ["O", 0.443, 0.2773, 0.7519], ["O", 0.5007, 0.5373, 0.6564], ["O", 0.8551, 0.9721, 0.8383], ["O", 0.7092, 0.864, 0.6549], ["Ti", 0.1378, 0.4744, 0.9011], ["O", 0.7196, 0.1755, 0.915], ["Hf", 0.9911, 0.6598, 0.9283], ["Ti", 0.6631, 0.5773, 0.8817], ["O", 0.0615, 0.3487, 0.9325], ["O", 0.7473, 0.3846, 0.7054], ["O", 0.5171, 0.9749, 0.9615], ["O", 0.2327, 0.5641, 0.708], ["O", 0.6972, 0.1328, 0.7221], ["O", 0.7985, 0.6721, 0.6582], ["O", 0.4609, 0.4375, 0.9629], ["Ti", 0.3451, 0.5098, 0.6802], ["O", 0.6052, 0.8701, 0.7475], ["O", 0.0052, 0.0409, 0.6569], ["O", 0.3035, 0.1405, 0.6582], ["O", 0.6346, 0.412, 0.8097], ["O", 0.7213, 0.0881, 0.8564], ["O", 0.8924, 0.9878, 0.755], ["Ti", 0.7549, 0.8086, 0.7529], ["O", 0.2001, 0.8309, 0.6589], ["O", 0.7515, 0.491, 0.7543], ["O", 0.069, 0.9136, 0.8412], ["O", 0.1933, 0.0218, 0.7044], ["Hf", 0.8705, 0.7827, 0.8287], ["O", 0.453, 0.1348, 0.9142], ["Ti", 0.4838, 0.2778, 0.9377], ["O", 0.1485, 0.8303, 0.9563], ["Hf", 0.4127, 0.7356, 0.7311], ["O", 0.0174, 0.5433, 0.6574], ["O", 0.8122, 0.5567, 0.9034], ["O", 0.9683, 0.2126, 0.7959], ["Hf", 0.5598, 0.0986, 0.8814], ["O", 0.9478, 0.4906, 0.9576], ["Ti", 0.6466, 0.052, 0.7592], ["Ti", 0.1944, 0.1895, 0.6832], ["O", 0.2578, 0.6999, 0.7598], ["O", 0.3242, 0.1475, 0.9623], ["O", 0.8234, 0.9668, 0.9085], ["Hf", 0.1645, 0.0149, 0.9342], ["O", 0.68, 0.3137, 0.654], ["O", 0.9665, 0.3262, 0.734], ["O", 0.426, 0.662, 0.9627], ["O", 0.2015, 0.3339, 0.6574], ["Hf", 0.8256, 0.456, 0.7952], ["Ti", 0.823, 0.4387, 0.8673], ["Ti", 0.7299, 0.9289, 0.8738], ["O", 0.4826, 0.0519, 0.7574], ["Hf", 0.3162, 0.0706, 0.769], ["O", 0.1378, 0.6427, 0.907], ["Ti", 0.6697, 0.6939, 0.6795], ["Ti", 0.3743, 0.415, 0.7563], ["O", 0.3122, 0.3512, 0.7052], ["O", 0.6807, 0.596, 0.7107], ["O", 0.3422, 0.8492, 0.705], ["O", 0.6367, 0.3175, 0.9593], ["O", 0.9938, 0.8443, 0.9139], ["O", 0.5027, 0.4729, 0.8572]]}, "definitions": "The barrier for holes is the channel's valence edge less the insulator's, and that for electrons is the insulator's conduction edge less the channel's. By our own rule, the glass's valence edge passes over one filled level for every 20 anions, which in oxides usually puts it 0.2 to 0.7 eV under the highest, and with nitrogen can put it further. Its conduction edge passes over up to as many empty levels that are spread over fewer than ten atoms.", "run_times": ["r²SCAN and HSE06 on the channel's crystal (4 atoms): 11 s on 16 vCPUs (Intel Xeon).", "melt, quench and vibrations of the glass with PET-MAD, 6 runs (102 atoms): 1,561 to 2,541 s each on 4 vCPUs (AMD EPYC).", "r²SCAN relaxation of the glass in the DFT code, 6 runs (102 atoms): 176 to 588 s each on 16 vCPUs (AMD EPYC).", "levels of the glass in the DFT code, once with HSE06 and twice with dielectric-dependent PBE0, 6 runs (102 atoms): 340 to 670 s each on 16 vCPUs (AMD EPYC).", "melt and quench of the insulator on the channel with PET-MAD, 10 runs (285 atoms): 932 to 2,369 s each on 16 vCPUs (AMD EPYC, Intel Xeon).", "r²SCAN relaxation of the stack in the DFT code, 10 runs (375 atoms): 422 to 1,216 s each on 16 vCPUs (AMD EPYC, Intel Xeon)."]}